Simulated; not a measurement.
{"formula": "In3AlP4", "space_group": "P-43m", "property": "effective masses", "method": {"name": "r²SCAN without spin–orbit coupling or phonons, as the bare bands' conductivity masses, averaged over each edge's carriers at 300 K", "program": "The DFT code and BoltzTraP2 26.3.1", "known_error": "In our tests against HSE06 with spin–orbit coupling, r²SCAN's mean masses were 8% off for the electrons of 12 semiconductors and 13% off for the holes of nine, which were mostly too light."}, "notes": ["The distance to the next band is the least at one k-point, among the states within 0.1 eV of the edge.", "Spin–orbit coupling on its heavy atoms can change the masses markedly.", "Spin–orbit coupling splits a degenerate valence top, and in our tests on nine cubic crystals made the holes' density-of-states mass 1.8 times lighter.", "The remaining notes are on the crystal's structure and ground state.", "The gap in r²SCAN is typically 20 to 30% too narrow, by our tests."], "values": {"electron_mass_mₑ": 0.15, "electron_density_of_states_mass_mₑ": 0.14, "effective_density_of_conduction_states_at_300_K_per_cm3": 1.4e+18, "conduction_bottom_at": "Γ", "distance_to_the_next_conduction_band_eV": 0.38, "hole_mass_mₑ": 0.58, "hole_density_of_states_mass_mₑ": 2.3, "effective_density_of_valence_states_at_300_K_per_cm3": 8.8e+19, "valence_top_at": "Γ", "distance_to_the_next_valence_band_eV": 0.0}, "structure": {"cell": {"a": 5.793}, "sites": [["In", "3c", 0, 0.5, 0.5], ["Al", "1a", 0, 0, 0], ["P", "4e", 0.2385, 0.2385, 0.2385]], "relaxed_in": "r²SCAN", "starting_structure": "a calculated one from the Alexandria database"}, "ground_state": {"method": "r²SCAN", "program": "dft", "energy_above_hull_meV_per_atom": 9, "magnetic_order": "none"}, "notes_on_the_results": {"notes": ["Three bands meet at the valence top."]}, "run_times": {"this_property": ["r²SCAN single point with band energies, 3 runs (8 atoms, 54 k-points): from 6 s (bands at 1 k-point) to 21 s (bands at 84 k-points) on 4 vCPUs (Intel Xeon), summing to 36 s.", "r²SCAN single point with band energies, 4 runs (8 atoms, 54 k-points): from 12 s (bands at 188 k-points) to 23 s (bands at 320 k-points) on 16 vCPUs, summing to 72 s.", "BoltzTraP2, band interpolation and Boltzmann transport (8 atoms, 7 bands, 512 irreducible k-points): 13 s on 4 vCPUs (AMD EPYC).", "Together these used 22 vCPU-minutes."]}}